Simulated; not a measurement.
{"formula": "Pr4Mg7Ge6", "space_group": "C2/m", "property": "plasma frequency and Fermi velocity", "method": {"name": "r²SCAN", "program": "Our DFT code and BoltzTraP2 26.3.1", "known_error": "In our tests on 28 metals, its plasma frequencies missed the measured ones by 13% in the median and were mostly too high, most of all in the magnets Fe and FeSn, at 1.7 and 2.6 times the measured."}, "notes": ["BoltzTraP2 interpolated the bands from 1130 irreducible k-points. The sums over the Fermi surface are at 300 K, without spin–orbit coupling. The plasma frequency is Drude's, unscreened. All electrons are taken to have one mean free path λ, which isn't calculated. Correlations that make electrons heavier are left out.", "The remaining notes are on the crystal's structure and ground state.", "Pr is calculated as trivalent, with its 4f electrons held in the core, so their moment and levels are left out. Its PAW file is pslibrary's, regenerated with an added f projector that was set by agreement with VASP."], "caution": "The crystal's structure or ground state is in some doubt; see the notes after the results.", "values": {"plasma_frequency_eV": 2.18, "rms_fermi_velocity_1e5_m_per_s": 3.16, "resistivity_times_mean_free_path_1e-16_ohm_m2": 36.1, "lowest_plasma_frequency_eV": 1.68, "highest_plasma_frequency_eV": 2.6, "resistivity_times_mean_free_path_along_best_axis_1e-16_ohm_m2": 25.8, "resistivity_times_mean_free_path_along_worst_axis_1e-16_ohm_m2": 57.4}, "structure": {"cell": {"a": 16.764, "b": 4.435, "c": 12.575, "beta": 122.41}, "sites": [["Pr", "4i", 0.1301, 0, 0.3408], ["Pr", "4i", 0.2332, 0, 0.1127], ["Mg", "2a", 0, 0, 0], ["Mg", "4i", 0.1889, 0, 0.6551], ["Mg", "4i", 0.4389, 0, 0.1042], ["Mg", "4i", 0.4605, 0, 0.3614], ["Ge", "4i", 0.1067, 0, 0.8103], ["Ge", "4i", 0.3516, 0, 0.4731], ["Ge", "4i", 0.3799, 0, 0.849]], "relaxed_in": "r²SCAN", "starting_structure": "a calculated one from the Materials Project"}, "ground_state": {"method": "r²SCAN", "program": "our DFT code", "energy_above_hull_meV_per_atom": 0, "magnetic_order_without_4f_moments": "none", "kind_of_order_is_decided_in_this_method": false}, "notes_on_the_results": {"notes": ["The plasma frequency is 2.60 eV along b, 2.16 at 5° from c and 1.68 at 5° from the normal to the bc plane, with a root mean square of 2.18. On their own k-mesh, these sums have 0.42 states per eV and atom at the Fermi level.", "The resistivity times λ is 25.8 × 10⁻¹⁶ Ω m² along b, 37.3 at 10° from c and 57.4 at 10° from the normal to the bc plane, with a harmonic mean of 36.1.", "The remaining notes are on the crystal's structure and ground state.", "The magnetic order is undecided, since the lowest states are too close to rank with confidence."]}, "run_times": {"this_property": ["Our DFT code, r²SCAN single point with band energies, 7 runs (17 atoms, 120 k-points): from 20 s (bands at 64 k-points) to 90 s (bands at 1,130 k-points) on 16 vCPUs (AMD EPYC), summing to 4.9 min.", "BoltzTraP2, band interpolation and Boltzmann transport, 4 runs (17 atoms, 6 bands): from 2 s (64 irreducible k-points) to 5 s (1,130 irreducible k-points) on 4 vCPUs (AMD EPYC), summing to 12 s.", "Together these used 79 vCPU-minutes."]}}